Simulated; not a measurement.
{"formula": "Cr(SO4)F", "space_group": "C2/c", "property": "lattice thermal conductivity", "of": {"temperature_K": 300}, "method": {"name": "the phonons' Boltzmann equation with three-phonon, four-phonon and isotope scattering but none by spins, and wave-like tunnelling between branches, on forces from r²SCAN+U", "program": "The DFT code, phono3py 4.13 and FourPhonon 1.3, with our own scripts for the force constants", "known_error": "In our test of r²SCAN near 300 K on 44 crystals that are bonded in three dimensions, it lay typically 13% above single crystals' measured values and 50% above polycrystals', and one in ten was off by a factor of 2. None of those was a metal or a magnet, or held hydrogen."}, "notes": ["The crystal is taken as perfectly ordered, and any mixing of its elements on one kind of site, as in a solid solution, would usually lower the conductivity, and greatly if their masses differ widely.", "The conductivity is a mean over directions, for the perfect lattice as it is at 0 K, whether or not that survives to this temperature.", "The force constants were fitted to the forces in 100 randomly displaced supercells, with Born charges found by perturbation theory with PBEsol+U, on the crystal as relaxed in that, with a U of 2.8 eV on Cr.", "The forces are those of the antiferromagnetic state that was calculated, at 0 K. Heat that the spins carry is left out, and so is their scattering of phonons. That scattering would lower the lattice's part, above all where the spins are disordered. In our test at 300 K, MnF₂, MnO and MnTe, and NiO and Fe₂O₃ with a U, came out at 0.7 to 1.4 times their measured conductivities, but Cr₂O₃ at 3.4 times.", "The strongest bonds set the cubic forces' share, which says little of a loosely held atom.", "The carriers' medians are weighted by the heat that each mode carries, and that of the free path needn't be the product of the other two. These medians follow whichever modes still carry the heat, so more scattering can raise them.", "The carriers' speed along a direction is only its part that way, and the figures that name no direction are of the mean.", "Branches are counted from the lowest at each wavevector.", "The phonons' mesh has 686 wavevectors, and a listed mode's share of the heat is that of all its equivalent wavevectors together. The modes nearest Γ also stand for the longer waves that the mesh misses, so their shares, and those of the lowest frequencies, depend on the mesh. The four-phonon rates are sampled at random, so the lifetime and share of a mode that is scattered mostly that way can be far off.", "Tunnelling between branches is in the conductivity, and is left out of the shares of the heat and of the medians.", "An element's sites are numbered in the order in which the structure lists them.", "The heat capacity and the diffusivity too are the vibrations' alone.", "Wavevectors q are in the reciprocal axes of the conventional cell.", "The remaining notes are on the crystal's structure and ground state.", "In our tests on oxides, the gap in r²SCAN with a U missed measured ones by 0.5 eV on average, and was about as often too wide as too narrow.", "r²SCAN+U can choose the wrong magnetic order, or give one to a crystal that really has none."], "caution": "The crystal's structure or ground state is in some doubt; see the notes after the results.", "structure": {"cell": {"a": 7.241, "b": 7.049, "c": 7.232, "beta": 119.74}, "sites": [["Cr", "4c", 0.25, 0.25, 0], ["S", "4e", 0, 0.1339, 0.25], ["O", "8f", 0.0982, 0.2609, 0.1619], ["O", "8f", 0.1642, 0.0163, 0.4221], ["F", "4e", 0, 0.6636, 0.25]], "relaxed_in": "r²SCAN+U (U = 1 eV on Cr)", "starting_structure": "a calculated one, made by putting other elements into a structure from the Materials Project or the Crystallography Open Database and relaxing it with the learned potential PET-OMat"}, "values": {"conductivity_W_per_m_K": 6.1, "conductivity_by_axis_W_per_m_K": {"a": 8.6, "b": 2.7, "c": 7.4}, "principal_conductivities_W_per_m_K": [2.7, 7.0, 8.6], "isotopically_pure_conductivity_W_per_m_K": 6.1, "conductivity_in_100_nm_grains_W_per_m_K": 4.3, "conductivity_by_axis_within_one_100_nm_grain_W_per_m_K": {"a": 5.8, "b": 2.1, "c": 5.2}, "frequency_below_which_heat_is_carried_in_100_nm_grains_cm-1": {"50%": 101, "90%": 378}, "percent_of_heat_by_the_lowest_three_branches_in_100_nm_grains": 58, "lattice_thermal_diffusivity_mm2_per_s": 2.6, "isochoric_heat_capacity_MJ_per_m3_K": 2.37, "heat_carriers": {"median_free_path_nm": 30, "median_speed_km_per_s": 3.6, "median_lifetime_ps": 6.4, "percent_of_heat_capacity_that_carries_half_the_heat": 0.74}, "heat_carriers_along_the_best_direction": {"median_speed_km_per_s": 3.3, "median_lifetime_ps": 7.9, "percent_of_heat_capacity_that_carries_half_the_heat": 0.33}, "heat_carriers_along_the_worst_direction": {"median_speed_km_per_s": 1.9, "median_lifetime_ps": 3.7, "percent_of_heat_capacity_that_carries_half_the_heat": 0.79}, "frequency_below_which_heat_is_carried_cm-1": {"50%": 74, "90%": 326}, "percent_of_heat_by_frequency_cm-1": {"0 to 50": 28, "50 to 100": 36, "100 to 150": 12, "150 to 200": 5, "200 to 250": 3, "250 to 300": 4, "300 to 350": 3, "350 to 400": 3, "400 to 450": 2, "over 450": 3}, "percent_of_heat_by_branch": {"1": 17, "2": 32, "3": 21, "4": 3, "5": 2, "6": 2, "7 to 42": 23}, "modes_that_carry_the_most_heat": [{"branch": 3, "at": "q = (1/7, 0, 0)", "equivalent_wavevectors": 2, "frequency_cm-1": 53, "speed_km_per_s": 6.8, "lifetime_ps": 34, "percent_of_heat": 3.9}, {"branch": 2, "at": "q = (1/7, 0, 0)", "equivalent_wavevectors": 2, "frequency_cm-1": 42, "speed_km_per_s": 6.8, "lifetime_ps": 30, "percent_of_heat": 3.4}, {"branch": 2, "at": "q = (0, 0, 1/7)", "equivalent_wavevectors": 2, "frequency_cm-1": 40, "speed_km_per_s": 6.8, "lifetime_ps": 30, "percent_of_heat": 3.4}, {"branch": 3, "at": "q = (0, 0, 1/7)", "equivalent_wavevectors": 2, "frequency_cm-1": 53, "speed_km_per_s": 6.8, "lifetime_ps": 29, "percent_of_heat": 3.3}, {"branch": 2, "at": "q = (1/7, 0, −1/7)", "equivalent_wavevectors": 2, "frequency_cm-1": 25, "speed_km_per_s": 3.3, "lifetime_ps": 100, "percent_of_heat": 2.6}, {"branch": 2, "at": "q = (1/7, 1/7, 0)", "equivalent_wavevectors": 4, "frequency_cm-1": 45, "speed_km_per_s": 5.8, "lifetime_ps": 17, "percent_of_heat": 2.3}, {"branch": 2, "at": "q = (0, 1/7, 1/7)", "equivalent_wavevectors": 4, "frequency_cm-1": 47, "speed_km_per_s": 6.7, "lifetime_ps": 12, "percent_of_heat": 2.2}, {"branch": 3, "at": "q = (1/7, 1/7, 0)", "equivalent_wavevectors": 4, "frequency_cm-1": 64, "speed_km_per_s": 6.1, "lifetime_ps": 13, "percent_of_heat": 1.9}], "heat_capacity_weighted_anharmonic_linewidth_percent_of_frequency": 2.3, "cubic_forces_at_classical_thermal_displacements_percent_of_harmonic": 13, "four_phonon_percent_of_heat_carrying_phonons_scattering": 21, "tunnelling_percent_of_conductivity": 6}, "ground_state": {"method": "r²SCAN+U", "program": "dft", "energy_above_hull_meV_per_atom": 0, "magnetic_order": "antiferromagnetic"}, "notes_on_the_results": {"notes": ["The direction of the lowest principal value lies along b.", "The conductivity would be 34% higher without four-phonon scattering, and 1% lower in the relaxation-time approximation.", "Our own correction for the longest sound waves, which phono3py's mesh samples poorly, gives 15% of the conductivity.", "The grains' walls are taken to scatter every phonon. The conductivity in grains includes 0.39 W/(m K) of tunnelling, which was calculated again with the walls' scattering added to the modes' widths. The values by axis within one grain include tunnelling.", "Tunnelling isn't calculated again for the mean values without four-phonon scattering and with one isotope of each element, but is held at 0.39 W/(m K).", "By the fitted force constants, the lowest optical mode at Γ is 99 cm⁻¹, with 76% of its kinetic energy on O (49% on O2 and 27% on O1), 13% on F and 11% on S; and the lowest mode of the waves that double the cell, at q = (1/2, 1/2, 1/2), is 72 cm⁻¹, with 78% of its kinetic energy on O (40% on O2 and 38% on O1) and 21% on F. A mode can be low because its atoms are heavy, so these shares needn't show which atom is held most loosely.", "A separate calculation of its harmonic spectrum, by frozen waves, found no imaginary mode at its own wavevectors.", "The remaining notes are on the crystal's structure and ground state.", "In rougher runs, whose k-points may differ, another magnetic order lies only 2.3 meV per Cr above the one that is given, and has a gap in r²SCAN+U that is about 0.4 eV narrower."]}, "run_times": {"this_property": ["Drawing of randomly displaced supercells: 2 s on 4 vCPUs (AMD EPYC).", "r²SCAN+U single point, 104 runs (spin-polarised): from 8 s (42 atoms, 2×2×2 k-mesh) to 32 s (70 atoms, 12 k-points) on 16 vCPUs (AMD EPYC), summing to 26 min.", "PBEsol+U single point (14 atoms, 72 k-points, spin-polarised): 17 s on 4 vCPUs (AMD EPYC).", "PBEsol+U single point (14 atoms, 243 k-points, spin-polarised): 15 s on 16 vCPUs (AMD EPYC).", "PBEsol+U relaxation (14 atoms, 72 k-points, spin-polarised, 6 steps): 13 s on 16 vCPUs (AMD EPYC).", "PBEsol+U single point with band energies, 2 runs (14 atoms, 243 k-points, spin-polarised): 10 s (bands at 59 k-points) and 20 s (bands at 187 k-points) on 16 vCPUs (AMD EPYC).", "PBEsol+U DFPT permittivity and Born charges with their ground state (14 atoms, 96 k-points, further k-points of its own for the field's response, spin-polarised): 82 s on 16 vCPUs (AMD EPYC).", "phono3py and FourPhonon, phonon Boltzmann transport with three-phonon scattering and randomly sampled four-phonon processes, after a fit of force constants to given forces (14 atoms, 686 three-phonon q-points): 11 min on 16 vCPUs (Intel Xeon).", "Together these used 11 vCPU-hours."]}}